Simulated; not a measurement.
{"material": "Au(001) on MoO₂(100) (tugarinovite structure)", "family": "metal films on metallic oxides", "design": {"metal": "Au(001)", "substrate": "MoO2(100)"}, "interface": "Au(001) on MoO₂(100) (tugarinovite structure)", "metal_structure": "fcc", "model": "A clean film on a clean face, at 0 K. It is strained to a common cell with at least six of its atoms to a layer, and never to a smaller one or a multiple of that, even where the two lattices match, so it usually meets the face at many different sites. The work of adhesion is the work to part them, or twice the metal's surface energy if that is less. The contact angle follows from it by the Young–Dupré equation.", "method": "r²SCAN+rVV10 with PAW at 450 eV, in the DFT code. The learned potential PET-MAD searched for the face's reconstruction and the film's placing, and DFT relaxed the lowest that it found, with the ceramic's lower half held and the film's outer layers rigid. There is no dipole correction. Each material's crystal and surface energy, and an insulator's band edges, were calculated once beforehand, and aren't among this design's timed runs.", "check_against_measurements": {"summary": "No measurement of wetting was found for these crystals, so the values are unchecked. On insulating oxides and halides, the same method's changes were 0.73 J/m² off, against 0.84 for predicting none.", "properties": {}}, "known_limit": "There is no Hubbard U, and no spin unless the metal is a magnet, so the oxide's metal ions at the cut face may be poorly described.", "work_of_adhesion_J_per_m2": 1.08, "work_to_part_J_per_m2": 1.08, "work_to_part_before_sides_relax_J_per_m2": 1.36, "work_to_part_by_PET_MAD_J_per_m2": 0.55, "given_back_as_sides_relax_J_per_m2": {"film": 0.08, "ceramic": 0.2}, "contact_angle_degrees": 103, "metal_surface_energy_J_per_m2": 1.39, "ceramic_surface_energy_mean_of_both_faces_J_per_m2": 1.7, "first_layer_above_highest_ceramic_atom_angstrom": 2.15, "first_layer_to_nearest_ceramic_atom": {"Au–O": {"least_angstrom": 2.44, "mean_angstrom": 2.74, "film_atoms": 10, "film_atoms_near_the_least": 7, "near_means_within_angstrom": 0.35}, "Au–Mo": {"least_angstrom": 2.82, "mean_angstrom": 3.09, "film_atoms": 10, "film_atoms_near_the_least": 7, "near_means_within_angstrom": 0.35}}, "in_the_top_angstrom_of_a_cell_of_the_bare_face": "2 O and 2 Mo", "area_angstrom2": 82.1, "film_principal_strains": [0.0065, -0.0299], "angle_as_laid_between_film_shortest_in_plane_bond_and_face_shortest_repeat_degrees": 0.0, "k_mesh": [5, 2, 1], "crystals": ["MoO₂ is indexed in P21/c, with a = 5.522 Å, b = 4.864 Å, c = 5.625 Å, β = 120.2°, as DFT relaxed it. It started from the Materials Project's entry mp-559140, which PET-MAD relaxed first."], "structure_relaxed_by_PET_MAD": {"cell_angstrom": [[0.0, 5.625, 0.0], [-14.591, 0.0, 0.0], [0.0, 0.0, 27.871]], "elements": ["O", "O", "O", "O", "O", "O", "Mo", "Mo", "Mo", "Mo", "Mo", "Mo", "O", "O", "O", "O", "O", "O", "O", "O", "O", "O", "O", "O", "Mo", "Mo", "Mo", "Mo", "Mo", "Mo", "O", "O", "O", "O", "O", "O", "O", "O", "O", "O", "O", "O", "Mo", "Mo", "Mo", "Mo", "Mo", "Mo", "O", "O", "O", "O", "O", "O", "O", "O", "O", "O", "O", "O", "Mo", "Mo", "Mo", "Mo", "Mo", "Mo", "O", "O", "O", "O", "O", "O", "Au", "Au", "Au", "Au", "Au", "Au", "Au", "Au", "Au", "Au", "Au", "Au", "Au", "Au", "Au", "Au", "Au", "Au", "Au", "Au", "Au", "Au", "Au", "Au", "Au", "Au", "Au", "Au", "Au", "Au", "Au", "Au", "Au", "Au", "Au", "Au", "Au", "Au", "Au", "Au"], "positions_angstrom": [[-8.379, 2.103, 5.5], [-3.515, 2.103, 5.5], [-13.243, 2.103, 5.5], [-8.644, 4.915, 5.5], [-3.781, 4.915, 5.5], [-13.508, 4.915, 5.5], [-7.446, 3.724, 6.249], [-2.582, 3.724, 6.249], [-12.31, 3.724, 6.249], [-9.577, 0.911, 6.249], [-4.713, 0.911, 6.249], [-14.44, 0.911, 6.249], [-5.938, 2.448, 6.699], [-1.074, 2.448, 6.699], [-10.801, 2.448, 6.699], [-6.222, 5.261, 6.699], [-1.358, 5.261, 6.699], [-11.085, 5.261, 6.699], [-8.358, 3.286, 7.858], [-3.494, 3.286, 7.858], [-13.221, 3.286, 7.858], [-8.666, 0.473, 7.859], [-3.802, 0.473, 7.859], [-13.53, 0.473, 7.859], [-7.222, 4.856, 8.401], [-2.358, 4.856, 8.401], [-12.085, 4.856, 8.401], [-4.938, 2.043, 8.402], [-0.074, 2.043, 8.402], [-9.802, 2.043, 8.402], [-5.816, 3.716, 9.159], [-0.953, 3.716, 9.159], [-10.68, 3.716, 9.159], [-6.343, 0.904, 9.159], [-1.479, 0.904, 9.159], [-11.207, 0.904, 9.159], [-8.245, 4.882, 10.213], [-3.373, 4.893, 10.212], [-13.111, 4.892, 10.214], [-8.782, 2.069, 10.209], [-3.914, 2.078, 10.21], [-13.653, 2.082, 10.212], [-7.339, 0.955, 11.003], [-2.474, 0.967, 11.018], [-12.22, 0.972, 11.007], [-9.684, 3.765, 11.0], [-4.807, 3.784, 11.003], [-14.55, 3.783, 11.017], [-5.897, 5.359, 11.498], [-1.033, 5.365, 11.525], [-10.765, 5.359, 11.519], [-6.261, 2.551, 11.506], [-1.406, 2.554, 11.53], [-11.131, 2.547, 11.497], [-8.322, 0.531, 12.667], [-3.466, 0.524, 12.632], [-13.21, 0.532, 12.628], [-8.705, 3.342, 12.667], [-3.823, 3.345, 12.635], [-13.558, 3.338, 12.632], [-7.197, 2.159, 13.223], [-2.361, 2.15, 13.271], [-12.077, 2.159, 13.266], [-4.952, 4.974, 13.256], [-0.076, 4.962, 13.277], [-9.821, 4.969, 13.212], [-5.877, 0.956, 13.757], [-1.057, 0.923, 13.807], [-10.752, 0.956, 13.768], [-6.277, 3.775, 13.77], [-1.384, 3.737, 13.814], [-11.129, 3.752, 13.763], [-10.052, 4.64, 16.108], [-7.256, 4.641, 16.084], [-4.153, 4.703, 15.894], [-1.343, 4.648, 16.239], [-13.18, 4.737, 15.769], [-10.144, 7.452, 16.162], [-7.367, 7.453, 16.028], [-3.994, 7.523, 15.747], [-1.281, 7.46, 16.241], [-13.056, 7.542, 15.859], [-11.605, 6.035, 18.132], [-8.629, 6.024, 18.239], [-5.702, 6.064, 18.053], [-2.866, 6.051, 18.214], [0.166, 6.045, 18.214], [-11.604, 3.25, 18.131], [-8.638, 3.214, 18.243], [-5.697, 3.222, 18.045], [-2.869, 3.231, 18.208], [0.164, 3.237, 18.221], [-10.106, 4.633, 20.321], [-7.188, 4.633, 20.321], [-4.269, 4.633, 20.321], [-1.351, 4.633, 20.321], [-13.024, 4.633, 20.321], [-10.106, 7.446, 20.321], [-7.188, 7.446, 20.321], [-4.269, 7.446, 20.321], [-1.351, 7.446, 20.321], [-13.024, 7.446, 20.321], [-11.565, 6.039, 22.372], [-8.647, 6.039, 22.372], [-5.728, 6.039, 22.372], [-2.81, 6.039, 22.372], [0.108, 6.039, 22.372], [-11.565, 3.227, 22.372], [-8.647, 3.227, 22.372], [-5.728, 3.227, 22.372], [-2.81, 3.227, 22.372], [0.108, 3.227, 22.372]]}, "structure_relaxed_by_DFT": {"cell_angstrom": [[0.0, 5.625, 0.0], [-14.591, 0.0, 0.0], [0.0, 0.0, 27.871]], "elements": ["O", "O", "O", "O", "O", "O", "Mo", "Mo", "Mo", "Mo", "Mo", "Mo", "O", "O", "O", "O", "O", "O", "O", "O", "O", "O", "O", "O", "Mo", "Mo", "Mo", "Mo", "Mo", "Mo", "O", "O", "O", "O", "O", "O", "O", "O", "O", "O", "O", "O", "Mo", "Mo", "Mo", "Mo", "Mo", "Mo", "O", "O", "O", "O", "O", "O", "O", "O", "O", "O", "O", "O", "Mo", "Mo", "Mo", "Mo", "Mo", "Mo", "O", "O", "O", "O", "O", "O", "Au", "Au", "Au", "Au", "Au", "Au", "Au", "Au", "Au", "Au", "Au", "Au", "Au", "Au", "Au", "Au", "Au", "Au", "Au", "Au", "Au", "Au", "Au", "Au", "Au", "Au", "Au", "Au", "Au", "Au", "Au", "Au", "Au", "Au", "Au", "Au", "Au", "Au", "Au", "Au"], "positions_angstrom": [[-8.379, 2.103, 5.5], [-3.515, 2.103, 5.5], [-13.243, 2.103, 5.5], [-8.644, 4.915, 5.5], [-3.781, 4.915, 5.5], [-13.508, 4.915, 5.5], [-7.446, 3.724, 6.249], [-2.582, 3.724, 6.249], [-12.31, 3.724, 6.249], [-9.577, 0.911, 6.249], [-4.713, 0.911, 6.249], [-14.44, 0.911, 6.249], [-5.938, 2.448, 6.699], [-1.074, 2.448, 6.699], [-10.801, 2.448, 6.699], [-6.222, 5.261, 6.699], [-1.358, 5.261, 6.699], [-11.085, 5.261, 6.699], [-8.358, 3.286, 7.858], [-3.494, 3.286, 7.858], [-13.221, 3.286, 7.858], [-8.666, 0.473, 7.859], [-3.802, 0.473, 7.859], [-13.53, 0.473, 7.859], [-7.222, 4.856, 8.401], [-2.358, 4.856, 8.401], [-12.085, 4.856, 8.401], [-4.938, 2.043, 8.402], [-0.074, 2.043, 8.402], [-9.802, 2.043, 8.402], [-5.816, 3.716, 9.159], [-0.953, 3.716, 9.159], [-10.68, 3.716, 9.159], [-6.343, 0.904, 9.159], [-1.479, 0.904, 9.159], [-11.207, 0.904, 9.159], [-8.228, 4.879, 10.21], [-3.359, 4.892, 10.211], [-13.098, 4.888, 10.209], [-8.797, 2.066, 10.21], [-3.926, 2.073, 10.208], [-13.665, 2.081, 10.212], [-7.344, 0.952, 10.981], [-2.476, 0.967, 10.999], [-12.222, 0.973, 10.982], [-9.682, 3.762, 10.983], [-4.805, 3.782, 10.98], [-14.547, 3.784, 11.0], [-5.886, 5.372, 11.487], [-1.022, 5.378, 11.518], [-10.757, 5.373, 11.497], [-6.269, 2.56, 11.49], [-1.411, 2.565, 11.52], [-11.142, 2.56, 11.492], [-8.321, 0.523, 12.652], [-3.47, 0.528, 12.635], [-13.207, 0.541, 12.626], [-8.704, 3.332, 12.651], [-3.824, 3.351, 12.629], [-13.551, 3.348, 12.633], [-7.188, 2.112, 13.167], [-2.36, 2.108, 13.213], [-12.07, 2.107, 13.202], [-4.964, 4.921, 13.194], [-0.076, 4.92, 13.223], [-9.831, 4.923, 13.161], [-5.85, 0.985, 13.765], [-1.028, 0.961, 13.804], [-10.711, 0.985, 13.765], [-6.326, 3.807, 13.76], [-1.416, 3.777, 13.8], [-11.156, 3.785, 13.775], [-10.021, 4.55, 16.05], [-7.226, 4.579, 15.985], [-4.185, 4.666, 15.891], [-1.35, 4.522, 16.122], [-13.13, 4.705, 15.734], [-10.079, 7.367, 16.034], [-7.288, 7.387, 16.014], [-4.089, 7.494, 15.729], [-1.315, 7.333, 16.126], [-13.045, 7.506, 15.848], [-11.594, 5.981, 18.022], [-8.629, 5.951, 18.124], [-5.694, 6.008, 17.999], [-2.832, 5.969, 18.106], [0.155, 5.963, 18.091], [-11.586, 3.183, 18.028], [-8.637, 3.141, 18.128], [-5.691, 3.179, 17.993], [-2.838, 3.146, 18.094], [0.153, 3.157, 18.098], [-10.099, 4.571, 20.172], [-7.181, 4.571, 20.172], [-4.263, 4.571, 20.172], [-1.345, 4.571, 20.172], [-13.018, 4.571, 20.172], [-10.099, 7.384, 20.172], [-7.181, 7.384, 20.172], [-4.263, 7.384, 20.172], [-1.345, 7.384, 20.172], [-13.018, 7.384, 20.172], [-11.558, 5.978, 22.222], [-8.64, 5.978, 22.222], [-5.722, 5.978, 22.222], [-2.804, 5.978, 22.222], [0.114, 5.978, 22.222], [-11.558, 3.165, 22.222], [-8.64, 3.165, 22.222], [-5.722, 3.165, 22.222], [-2.804, 3.165, 22.222], [0.114, 3.165, 22.222]]}, "run_times": ["search of a film's placings with PET-MAD (112 atoms): 102 s on 16 vCPUs (AMD EPYC).", "r²SCAN+rVV10 relaxation of a slab, 5 runs (40 to 112 atoms): 59 to 490 s each on 16 vCPUs (AMD EPYC)."]}